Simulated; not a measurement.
{"formula": "CsSr2PuO5", "space_group": "Immm", "property": "magnetic ground state among collinear orders", "method": {"name": "r²SCAN", "program": "dft", "known_error": "On compounds of Ce, Yb and the actinides in our tests, it told rightly whether a magnet has a net moment or is an antiferromagnet in 29 of 41, and gave moments to 30 of 43 that have no magnetic order."}, "notes": ["The moments are spins alone, and a site's is that within a sphere whose radius is about 0.4 of its atom's shortest bond.", "A label such as O2 counts that element's sites, in the structure's order.", "The values with spin–orbit coupling rest on a further run, with no atom moved and the spins started along c. All the others leave it out. A small change in an actinide's spin doesn't show that the coupling matters little.", "A partly filled 5f shell has several states in r²SCAN, and a calculation can end in one that is up to 0.1 eV per atom above the lowest, with another gap and another ranking of the magnetic orders.", "The moments on plutonium are the spins alone, without the orbital moment, which opposes the spin and is usually as large or larger. The real moments on plutonium, and their order, may be quite different, or they may vanish.", "r²SCAN puts the filled 5f levels of plutonium too high and the empty ones too low, so the real gap may be much wider than r²SCAN's, as it was by 1.5 to 2 eV in our tests of three dioxides."], "caution": "Some of these results are doubtful; see the notes after them.", "values": {"magnetic_order": "antiferromagnetic", "kind_of_order_is_decided_in_this_method": false, "net_moment_μB_per_formula_unit": 0.0, "site_moments_μB": {"Pu": [2.74, -2.74], "O2": [0.05, -0.05]}, "with_spin_orbit": {"sizes_of_spin_moments_μB": {"Pu": 2.54}}, "without_it_on_the_same_k_points": {"sizes_of_spin_moments_μB": {"Pu": 2.74}}, "list_of_orders_from_another_structure_or_filling": [{"order": "the ground state's order (spins opposed in none of the Pu–Pu pairs at 4.41 Å, all at 6.47 Å and half at 6.95 Å)", "energy_meV_per_magnetic_atom": -82}, {"order": "spins opposed in all of the Pu–Pu pairs at 4.41 Å, none at 6.47 Å and half at 6.95 Å", "energy_meV_per_magnetic_atom": -27}, {"order": "spins opposed in all of the Pu–Pu pairs at 4.41 Å, all at 6.47 Å and half at 6.95 Å", "energy_meV_per_magnetic_atom": -11.5}, {"order": "spins opposed in none of the Pu–Pu pairs at 4.41 Å, none at 6.47 Å and all at 6.95 Å", "energy_meV_per_magnetic_atom": -0.3}, {"order": "parallel spins", "energy_meV_per_magnetic_atom": 0}]}, "structure": {"cell": {"a": 4.369, "b": 6.469, "c": 11.583}, "sites": [["Cs", "2a", 0, 0, 0], ["Sr", "4j", 0.5, 0, 0.2763], ["Pu", "2c", 0.5, 0.5, 0], ["O", "2d", 0.5, 0, 0.5], ["O", "8l", 0, 0.2152, 0.362]], "relaxed_in": "r²SCAN", "starting_structure": "a calculated one from the Alexandria database"}, "ground_state": {"method": "r²SCAN", "program": "dft", "energy_above_hull_meV_per_atom": 3}, "notes_on_the_results": {"notes": ["A run with spin–orbit coupling can settle in several states, so it was started both afresh and from the saved density of a run without the coupling. The start from the density gives the values with the coupling, since it ended 84 meV per Pu atom below the fresh start, which had a gap of 0.86 eV. These starts can't rule out a still lower state. Each run that read the density was on the DFT code, and its time includes a repeat of the run that saved it.", "By their coarse meshes of k-points, the list's energies can be several meV off.", "The magnetic order is undecided, since the lowest states are too close to rank with confidence. One of them has a net moment of 3.0 μB per formula unit, and the values are for another. Spins are parallel out to 4.37 Å, and opposed in all of the Pu–Pu pairs at 6.47 Å and in half at 6.98 Å. The spins form alternating (011) layers, 5.6 Å apart. The pairs that O bridges at over 140° are Pu–O–Pu at 4.37 Å (180°), all parallel.", "This is the lowest state found from six collinear starts. The list's distances and energies, per Pu, are from rougher runs with fewer k-points, on the structure to which parallel spins first relaxed. With the two compared states relaxed and with the full k-points, this state lies 0.2 meV per Pu below parallel spins. The list leaves out the state without moments, which lies at +1534.", "Parallel spins gain 95 meV per Pu by a distortion that changes the crystal's symmetry, to which an opposed order led, and the comparison allows for that. Much of that gain may come from another filling of the f orbitals, and not from the atoms' moves.", "In its magnetic order, a distortion strains the crystal by up to 0.7% and shifts atoms by up to 0.05 Å, which is averaged out in the structure that is given. Before that averaging, Pu has 6 O (2 at 2.10, 2 at 2.14 and 2 at 2.18 Å).", "The list is from before parallel spins gained 95 meV per Pu, so its differences hold much of that gain, and aren't couplings of the spins."]}}